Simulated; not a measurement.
{"formula": "Yb2Ni12P7", "space_group": "P-6", "property": "sound speeds, the Debye temperature, and rough estimates of the thermal conductivity", "method": {"name": "Christoffel's equation for sound, starting from the crystal as relaxed in PBE+D3", "program": "dft", "run_in": "PBE+D3", "by_quantity": ["Debye temperature, longitudinal speed of sound, transverse speed of sound: PBE+D3, from the elastic constants"], "in_general": "The elastic constants, from strained cells in the ground state's own method, give the speeds and the Debye temperature. Cahill's model gives the conductivity of a glass, and Slack's formula a rough one for the crystal, with no scattering calculated and the anharmonicity guessed from Poisson's ratio. In our test on 51 measured crystals, with r²SCAN's elastic constants, Slack's was typically off by a factor of 2.6, either way. The ground state's own program gives the stresses. Our own scripts fit the elastic constants to them, and apply the published formulas."}, "structure": {"cell": {"a": 8.959, "c": 3.598}, "sites": [["Yb", "1a", 0, 0, 0], ["Yb", "1d", "1/3", "2/3", 0.5], ["Ni", "3j", 0.0995, 0.3914, 0], ["Ni", "3j", 0.3918, 0.2129, 0], ["Ni", "3k", 0.0485, 0.7635, 0.5], ["Ni", "3k", 0.5434, 0.1173, 0.5], ["P", "1e", "2/3", "1/3", 0], ["P", "3j", 0.0767, 0.6262, 0], ["P", "3k", 0.2583, 0.0394, 0.5]], "relaxed_in": "PBE+D3", "starting_structure": "a calculated one from the Materials Project"}, "values": {"longitudinal_sound_speed_of_a_polycrystal_in_km/s": 5.78, "shear_sound_speed_of_a_polycrystal_in_km/s": 2.95, "Debye_mean_of_the_sound_speeds_in_km/s": 3.3, "highest_sound_speed_in_any_direction_in_km/s": 5.96, "lowest_sound_speed_in_any_direction_in_km/s": 2.85, "acoustic_impedance_of_a_polycrystal_in_MRayl": 48.7, "Debye_temperature_from_the_elastic_constants_in_K": 430, "least_lattice_thermal_conductivity_at_300_K_by_Cahill's_model_in_W/(m_K)": 1.07, "lattice_thermal_conductivity_at_300_K_by_Slack's_formula_in_W/(m_K)": null}, "notes_on_the_results": {"notes": ["Sound, from the elastic constants by the DFT code's PBE+D3: in a polycrystal 5.78 km/s lengthwise and 2.95 in shear, from a bulk modulus of 184 GPa, a shear modulus of 73.2 GPa and a density of 8.41 g/cm³. Its acoustic impedance is 48.7 MRayl.", "The three waves' speeds in km/s are 5.96, 3.09 and 2.85 along a; 5.52, 2.85 and 2.85 along c. Over all directions they range from 2.85 to 5.96.", "Debye temperature: 430 K, from a mean speed of 3.30 km/s, which is over the single crystal's directions and weights the slowest waves most.", "Cahill's model gives 1.07 W/(m K) at 300 K for the conductivity that its lattice would have as a glass, which is roughly the least that it could have.", "In PBE+D3 it is a metal, whose electrons carry and scatter heat, so Slack's estimate is left out."]}, "run_times": {"this_calculation": ["PBE+D3 relaxation in a fixed cell for the elastic constants, 4 runs (21 atoms, 1,216 k-points, 5 steps): 13 to 78 min each on 16 vCPUs, summing to 2.2 h."]}}